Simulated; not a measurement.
{"formula": "AgTeO3", "space_group": "P2_1/c", "property": "relaxed structure and formation energy", "method": {"name": "r²SCAN", "program": "our DFT code", "known_error": "On oxides and halides in our tests, it missed measured formation enthalpies by 0.07 eV per atom and volumes by 1% on average. Its competing phases and elements may have used any of our builds. Put on one zero, their energies agreed within 0.13 meV per atom in nine of ten, but about one magnetic run in fifty ended in another state."}, "notes": ["A learned potential took the relaxation's first steps, and DFT finished it. No distortion of lower symmetry was looked for, except any that an order of spins or orbitals brings, so the crystal may be unstable against one.", "The values with spin–orbit coupling rest on a further run, with no atom moved. All the others leave it out. In our tests on six compounds, our DFT code and VASP differed by 0.01 eV per atom on average in the coupling's effect on the formation energy.", "The hull is built from a list of measured and predicted phases of these elements, in the same method. Most of those were relaxed by a learned potential and then loosely by DFT, which in a few left the potential's cell as it was.", "In our tests the cohesive energies of 22 transition metals missed by 0.4 eV per atom on average, and a compound carries its elements' errors in proportion.", "A label such as Ag1 counts that element's sites, in the structure's order.", "The formation energy is relative to fcc Ag, trigonal Te and O₂ molecules.", "The relaxed crystal is itself among the listed phases, one from the Materials Project.", "r²SCAN puts Cu's and Ag's filled d levels too high, so such a compound's gap is typically 0.8 to 1.5 eV too narrow, and can close."], "values": {"formation_energy_eV_per_atom": -0.803, "energy_above_hull_meV_per_atom": 0, "cohesive_energy_eV_per_atom": 3.54, "band_gap_eV": 2.02, "gap_is_direct": false, "least_direct_gap_eV": 2.12, "density_g_per_cm3": 6.24, "volume_Å3_per_atom": 15.09, "magnetic_order": "none", "formation_energy_with_spin_orbit_eV_per_atom": -0.789, "band_gap_with_spin_orbit_eV": 1.99, "least_direct_gap_with_spin_orbit_eV": 2.09, "dimensions_of_bonding": 3, "is_polar": false, "nearest_neighbours_Å": {"Te–O": 1.86, "Ag–O": 2.23}, "neighbours": {"Ag1": "5 O (3 at 2.23 to 2.48 and 2 at 2.82 to 2.86 Å) and 2 Ag at 3.06 and 3.09 Å [1 more O at 3.22 Å]", "Ag2": "5 O at 2.30 to 2.86 Å and 1 Ag at 3.06 Å [1 more O at 3.12 Å]", "Te1": "5 O at 1.86 to 2.33 Å", "Te2": "6 O at 1.89 to 2.00 Å [TeO₆ octahedron, angles 80 to 100°]", "O1": "1 Te at 1.86 Å and 4 Ag at 2.33 to 2.86 Å", "O2": "2 Te at 1.90 and 2.17 Å and 2 Ag at 2.30 and 2.82 Å", "O3": "2 Te at 1.89 and 2.33 Å and 1 Ag at 2.24 Å", "O4 and O5": "2 Te at 1.94 to 2.11 Å and 1 Ag at 2.23 to 2.42 Å", "O6": "2 Te at 1.97 and 2.00 Å (100° apart) and 1 Ag at 2.86 Å"}, "lowest_mixture_of_other_formulas": [{"formula": "Ag2TeO4", "space_group": "C2/c", "share_of_atoms": 0.7, "formation_energy_eV_per_atom": -0.679, "structure_is_from": "the Materials Project"}, {"formula": "TeO2", "space_group": "P4_32_12", "share_of_atoms": 0.3, "formation_energy_eV_per_atom": -1.056, "structure_is_from": "the Materials Project"}], "energy_above_that_mixture_meV_per_atom": -11}, "structure": {"cell": {"a": 6.517, "b": 6.958, "c": 13.313, "beta": 90.75}, "sites": [["Ag", "4e", 0.0155, 0.1737, 0.4282], ["Ag", "4e", 0.032, 0.5516, 0.3104], ["Te", "4e", 0.365, 0.1573, 0.6432], ["Te", "4e", 0.494, 0.636, 0.5898], ["O", "4e", 0.0806, 0.1458, 0.6408], ["O", "4e", 0.3092, 0.1529, 0.8037], ["O", "4e", 0.3084, 0.6728, 0.1311], ["O", "4e", 0.3336, 0.0543, 0.1614], ["O", "4e", 0.3387, 0.1846, 0.4854], ["O", "4e", 0.3399, 0.5813, 0.4647]], "relaxed_in": "r²SCAN", "before_relaxation": {"source": "a calculated one from the Materials Project", "space_group": "P2_1/c", "cell": {"a": 6.519, "b": 6.924, "c": 13.296, "beta": 91}, "sites": [["Ag", "4e", 0.0176, 0.1709, 0.427], ["Ag", "4e", 0.0288, 0.5469, 0.3103], ["Te", "4e", 0.3661, 0.1565, 0.6434], ["Te", "4e", 0.494, 0.637, 0.5895], ["O", "4e", 0.0815, 0.1478, 0.6405], ["O", "4e", 0.3092, 0.1544, 0.8037], ["O", "4e", 0.3088, 0.6699, 0.1302], ["O", "4e", 0.3341, 0.0525, 0.1611], ["O", "4e", 0.3398, 0.183, 0.4855], ["O", "4e", 0.3401, 0.5812, 0.4643]]}}, "notes_on_the_results": {"notes": ["Through its 5 O, Ag1 shares edges with 1 Ag and 3 Te, and corners with 5 Ag (Ag–O–Ag 73 to 149°) and 2 Te. Through its 5 O, Ag2 shares edges with 3 Te, and corners with 7 Ag (Ag–O–Ag 73 to 149°) and 2 Te. Through its 5 O, Te1 shares edges with 4 Ag, and corners with 1 Ag and 4 Te (Te–O–Te 122 to 128°). Through its 6 O, Te2 shares edges with 2 Ag and 1 Te, and corners with 3 Ag and 4 Te (Te–O–Te 122 to 128°).", "Another structure of this formula, one from the Materials Project in space group P2_1/m, lies 4 meV per atom above the crystal, which counts as a tie, and its volume is about 8% smaller.", "No moments survive from a start with parallel spins.", "The band gap is indirect, from the zone-boundary point k = (0, 0.5, 0) to Γ. The least direct gap lies at Γ. Here k is in the reciprocal axes of the conventional cell."]}, "run_times": {"relaxation_and_ground_state": ["The learned potential PET-MAD, first guess at the structure, which DFT may not use (40 atoms): 16 s on 4 vCPUs (AMD EPYC).", "Our DFT code, r²SCAN single point, 2 runs (40 atoms): 16 s (18 k-points, spin-polarised) and 23 s (64 k-points) on 16 vCPUs (AMD EPYC).", "Our DFT code, r²SCAN single point (40 atoms, 12 k-points): 22 s on 4 vCPUs (AMD EPYC).", "Our DFT code, r²SCAN relaxation (40 atoms, 18 k-points, 10 steps): 26 s on 16 vCPUs (AMD EPYC).", "Our DFT code, r²SCAN single point with band energies, 3 runs (40 atoms, 18 k-points): from 19 s (bands at 15 k-points) to 34 s (bands at 57 k-points) on 16 vCPUs (AMD EPYC), summing to 77 s.", "Our DFT code, r²SCAN+SOC single point with band energies (40 atoms, 12 k-points, bands at 14 k-points): 43 s on 16 vCPUs (AMD EPYC).", "Together these used 52 vCPU-minutes."]}}